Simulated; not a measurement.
{"formula": "SrMg2In4Al", "space_group": "R-3m", "property": "electric field gradients and quadrupole couplings", "method": {"name": "r²SCAN", "program": "dft", "known_error": "In our tests on 74 crystals, 83 quadrupole couplings of various elements lay typically 10% from the measured ones, and within 25% four times in five, though small ones can be far off."}, "notes": ["The gradients are for atoms at rest. Vzz is the tensor's principal value of largest size. A coupling is the size of eQVzz/h, for the isotope's tabulated quadrupole moment Q (Stone, IAEA, INDC(NDS)-0833, 2021). A site's number counts its element's sites in the structure's order.", "Spin–orbit coupling is left out, which can move the gradients at and beside In. In our tests it moved some heavy elements' by next to nothing, and Bi's in Bi₂Se₃ by over half."], "caution": "Some of these results are doubtful; see the notes after them.", "values": {"sites": {"Sr": {"Vzz_1e21_V_per_m2": -1.35, "asymmetry": 0.0, "isotope": "87Sr", "quadrupole_coupling_size_MHz": 9.93, "highest_NQR_line_MHz": 1.66}, "Mg": {"Vzz_1e21_V_per_m2": 0.48, "asymmetry": 0.0, "isotope": "25Mg", "quadrupole_coupling_size_MHz": 2.31, "highest_NQR_line_MHz": 0.693}, "In1": {"Vzz_1e21_V_per_m2": -3.55, "asymmetry": 0.0, "isotope": "115In", "quadrupole_coupling_size_MHz": 66.4, "highest_NQR_line_MHz": 11.1}, "In2": {"Vzz_1e21_V_per_m2": -0.55, "asymmetry": 0.0, "isotope": "115In", "quadrupole_coupling_size_MHz": 10.3, "highest_NQR_line_MHz": 1.72}, "Al": {"Vzz_1e21_V_per_m2": -2.35, "asymmetry": 0.0, "Vzz_axis": "along c (towards a neighbouring In)", "isotope": "27Al", "quadrupole_coupling_size_MHz": 8.32, "highest_NQR_line_MHz": 2.5}}}, "structure": {"cell": {"a": 5.023, "c": 28.372}, "sites": [["Sr", "3a", 0, 0, 0], ["Mg", "6c", 0, 0, 0.239], ["In", "6c", 0, 0, 0.1296], ["In", "6c", 0, 0, 0.4003], ["Al", "3b", 0, 0, 0.5]], "relaxed_in": "r²SCAN", "starting_structure": "a calculated one from the Alexandria database"}, "ground_state": {"method": "r²SCAN", "program": "dft", "energy_above_hull_meV_per_atom": 129, "magnetic_order": "none"}, "notes_on_the_results": {"notes": ["By Löwdin's projections, Al's p orbital along the axis of Vzz holds 0.75 electrons, and the two across it 0.65 each on average. These counts move charge from anions to cations, so they compare only between sites with like neighbours, and to about 0.03 electron. In our tests an imbalance of under 0.2 electron followed the gradient poorly.", "At Sr, Mg, In1 and In2, a coarser mesh of k-points may change the gradient by up to a quarter, or by 0.04 × 10²¹ V/m² where it is small."]}, "run_times": {"this_property": ["r²SCAN single point with electric field gradients, 2 runs (8 atoms): 11 s (1,323 k-points) and 12 s (2,048 k-points) on 16 vCPUs (AMD EPYC).", "r²SCAN single point (8 atoms, 500 k-points): 16 s on 4 vCPUs (Intel Xeon).", "Together these used 7.2 vCPU-minutes."]}}